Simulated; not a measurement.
{"formula": "Rb2CO3", "space_group": "P2_1/c", "property": "effective masses", "method": {"name": "r²SCAN without spin–orbit coupling or phonons, as the bare bands' conductivity masses, averaged over each edge's carriers at 300 K", "program": "The DFT code and BoltzTraP2 26.3.1", "known_error": "We have no test on bands as narrow as its holes', whose masses depend strongly on the functional, and whose real carriers often hop as small polarons, while in our tests the electrons' masses of 12 semiconductors were 8% off HSE06's."}, "notes": ["A carrier's mass is the harmonic mean over directions.", "The distance to the next band is the least at one k-point, among the states within 0.1 eV of the edge.", "Values are capped at 50 mₑ. A heavier mass is only rough, and the interpolation's noise can make it far too light.", "The remaining notes are on the crystal's structure and ground state.", "The gap in r²SCAN is typically 20 to 30% too narrow, by our tests."], "structure": {"cell": {"a": 5.866, "b": 10.044, "c": 7.399, "beta": 98.32}, "sites": [["Rb", "4e", 0.2371, 0.2258, 0.474], ["Rb", "4e", 0.2596, 0.5824, 0.3102], ["C", "4e", 0.2521, 0.5823, 0.7401], ["O", "4e", 0.089, 0.6332, 0.8177], ["O", "4e", 0.2379, 0.0397, 0.1826], ["O", "4e", 0.4301, 0.6528, 0.7164]], "relaxed_in": "r²SCAN", "starting_structure": "a measured one from the Crystallography Open Database"}, "values": {"electron_mass_mₑ": 0.58, "electron_masses_by_direction_mₑ": {"at 10° from the normal to the ab plane": 0.53, "along b": 0.6, "at 10° from a": 0.61}, "electron_density_of_states_mass_mₑ": 0.57, "effective_density_of_conduction_states_at_300_K_per_cm3": 1.1e+19, "conduction_bottom_at": "Γ", "distance_to_the_next_conduction_band_eV": 1.06, "hole_mass_mₑ": 14, "hole_masses_by_direction_mₑ": {"at 5° from a": 7.2, "along b": 15, "at 5° from the normal to the ab plane": "over 50"}, "hole_density_of_states_mass_mₑ": 16, "effective_density_of_valence_states_at_300_K_per_cm3": 1.6e+21, "valence_top_at": "Γ", "distance_to_the_next_valence_band_eV": 0.0}, "ground_state": {"method": "r²SCAN", "program": "dft", "energy_above_hull_meV_per_atom": 0, "magnetic_order": "none"}, "notes_on_the_results": {"notes": ["Holes, whose edge lies at Γ: 7.17 mₑ at 5° from a, 14.7 along b and 74 at 5° from the normal to the ab plane, with a harmonic mean of 13.6. Their density-of-states mass, with all bands and valleys, is 15.9 mₑ. At the edge's own wavevector, the next band lies 0.02 eV lower. Among the states within 0.1 eV of the edge, that vertical distance falls to zero."]}, "run_times": {"this_property": ["r²SCAN single point with band energies, 5 runs (24 atoms, 24 k-points): from 8 s (bands at 44 k-points) to 20 s (bands at 320 k-points) on 16 vCPUs (AMD EPYC), summing to 74 s.", "r²SCAN single point with band energies (24 atoms, 24 k-points, bands at 1 k-point): 11 s on 4 vCPUs (AMD EPYC).", "BoltzTraP2, band interpolation and Boltzmann transport (24 atoms, 5 bands, 368 irreducible k-points): 6 s on 4 vCPUs (AMD EPYC).", "Together these used 21 vCPU-minutes."]}}